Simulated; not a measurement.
{"formula": "K3(B12H12)Br", "space_group": "R-3m", "property": "orbital make-up of the electronic states", "method": {"name": "r²SCAN, with Löwdin's projections of the states", "program": "our DFT code", "known_error": "In our tests on 61 crystals, our DFT code and VASP agreed within 0.05 eV on a centre and 1 point on a share nine times in ten, but another choice of orbitals often changes a share by 10 to 60% of itself, and typically moves a centre by 0.1 eV, or by 0.3 for an early metal's d and 0.7 for a metal's p."}, "notes": ["Our DFT code projects the states on free atoms' orbitals, made orthogonal by Löwdin's method, and our own script averages over energy, so counts and shares are approximate.", "A shell's centre is the mean energy of the middle 80% of its filled states, over all its element's atoms, and its marks are the means around their 10% and 90% points. Its count includes its share of the bonds, so a formally empty shell has one too.", "Energies are from the valence-band top, and states are counted down to −12 eV, or −17 for K 3p, B 2p and Br 4p. A shell may have gaps between its marks, so its centre is a mean and needn't be a level. Weight in a distant band can pull a mark far out, and the centre too.", "The shares of the highest filled and the lowest empty state are means over any states that are degenerate with them. Those within 0.3 eV can differ, since a flatter band nearby can outweigh that state.", "These states are calculated without spin–orbit coupling, which would split Br 4p.", "The remaining notes are on the crystal's structure and ground state.", "The gap in r²SCAN is typically 20 to 30% too narrow, by our tests."], "caution": "Some of these results are doubtful; see the notes after them.", "structure": {"cell": {"a": 9.975, "c": 11.077}, "sites": [["K", "9d", 0.5, 0, 0.5], ["B", "18h", 0.0591, 0.9409, 0.379], ["B", "18h", 0.0959, 0.9041, 0.5289], ["H", "18h", 0.1006, 0.8994, 0.293], ["H", "18h", 0.1638, 0.8362, 0.5513], ["Br", "3a", 0, 0, 0]], "relaxed_in": "r²SCAN", "starting_structure": "a calculated one from the Materials Project"}, "values": {"filled_shells": {"K 3p": {"electrons_per_atom": 6.0, "centre_eV": -12.1, "lower_mark_eV": -12.2, "upper_mark_eV": -12.0}, "B 2p": {"electrons_per_atom": 2.5, "centre_eV": null, "lower_mark_eV": null, "upper_mark_eV": -0.6}, "H 1s": {"electrons_per_atom": 1.0, "centre_eV": -3.01, "lower_mark_eV": -6.0, "upper_mark_eV": -0.7}, "Br 4p": {"electrons_per_atom": 5.8, "centre_eV": -0.23, "lower_mark_eV": -0.9, "upper_mark_eV": -0.1}}, "shares_within_0.3_eV_of_the_valence_band_top_percent": {"Br 4p": 81, "B 2p": 12, "H 1s": 4, "the rest": 3}, "shares_within_0.3_eV_of_the_conduction_band_bottom_percent": {"H 1s": 11, "B 2p": 9, "the rest": 79}, "shares_of_the_highest_filled_state_percent": {"Br 4p": 76, "B 2p": 16, "H 1s": 6, "the rest": 1}, "shares_of_the_lowest_empty_state_percent": {"H 1s": 11, "B 2p": 9, "the rest": 80}}, "ground_state": {"method": "r²SCAN", "program": "our DFT code", "energy_above_hull_meV_per_atom": 4, "magnetic_order": "none"}, "notes_on_the_results": {"notes": ["Part of B 2p lies far down, among the s bands, which pull its lower mark down to −8.3 eV, and can pull its centre too, which comes out at −2.80 eV, so neither is given as a value.", "The highest energy at which K 3p holds most of the states is −11.72 eV, and the next band begins 2.00 eV above that.", "The rest of the states lies in shells that aren't named, such as most elements' outer s, or in no orbital, as between the atoms. At the conduction-band bottom it is so large that the named shells are a poor description. Most metals' empty p shells aren't projected on, so their neighbours' counts and shares take in part of that weight."]}, "run_times": {"this_property": ["Our DFT code, r²SCAN single point with density of states (28 atoms, 4×4×4 k-mesh, 8×8×8 k-mesh for the density of states): 14 s on 16 vCPUs (AMD EPYC)."]}}